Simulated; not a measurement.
{"formula": "Ba3BPS7", "space_group": "Pnma", "property": "effective masses", "method": {"name": "r²SCAN+rVV10 without spin–orbit coupling or phonons, as the bare bands' conductivity masses, averaged over each edge's carriers at 300 K", "program": "The DFT code and BoltzTraP2 26.3.1", "known_error": "In our tests against HSE06 with spin–orbit coupling, r²SCAN's mean masses were 8% off for the electrons of 12 semiconductors and 13% off for the holes of nine, which were mostly too light."}, "notes": ["A carrier's mass is the harmonic mean over directions.", "The distance to the next band is the least at one k-point, among the states within 0.1 eV of the edge.", "Coordinates of k are in the reciprocal axes of the conventional cell.", "The remaining notes are on the crystal's structure and ground state.", "The gap in r²SCAN+rVV10 is typically 20 to 30% too narrow, by our tests."], "values": {"electron_mass_mₑ": 0.94, "electron_masses_by_direction_mₑ": {"along b": 0.51, "along c": 1.4, "along a": 2.0}, "electron_density_of_states_mass_mₑ": 1.6, "effective_density_of_conduction_states_at_300_K_per_cm3": 4.9e+19, "conduction_bottom_at": "near k = (0.19, 0, 0.01)", "distance_to_the_next_conduction_band_eV": 0.0, "hole_mass_mₑ": 1.3, "hole_masses_by_direction_mₑ": {"along b": 0.47, "along c": 10, "along a": 18}, "hole_density_of_states_mass_mₑ": 3.4, "effective_density_of_valence_states_at_300_K_per_cm3": 1.5e+20, "valence_top_at": "near k = (0.19, 0, 0.01)", "distance_to_the_next_valence_band_eV": 0.0}, "structure": {"cell": {"a": 8.809, "b": 6.583, "c": 21.145}, "sites": [["Ba", "4c", 0.0054, 0.25, 0.1016], ["Ba", "4c", 0.4125, 0.25, 0.7753], ["Ba", "4c", 0.4891, 0.25, 0.076], ["B", "4c", 0.2599, 0.25, 0.2259], ["P", "4c", 0.2401, 0.25, 0.9433], ["S", "4c", 0.0939, 0.25, 0.8685], ["S", "4c", 0.2067, 0.25, 0.3094], ["S", "4c", 0.4655, 0.25, 0.9189], ["S", "8d", 0.213, 0.5023, 0.998], ["S", "8d", 0.2215, 0.5152, 0.6814]], "relaxed_in": "r²SCAN+rVV10", "starting_structure": "a measured one from the Crystallography Open Database"}, "ground_state": {"method": "r²SCAN+rVV10", "program": "dft", "energy_above_hull_meV_per_atom": 0, "magnetic_order": "none"}, "run_times": {"this_property": ["r²SCAN+rVV10 single point with band energies, 7 runs (48 atoms, 12 k-points): from 15 s (bands at 1 k-point) to 2.8 min (bands at 320 k-points) on 16 vCPUs (AMD EPYC), summing to 11 min.", "BoltzTraP2, band interpolation and Boltzmann transport (48 atoms, 15 bands, 326 irreducible k-points): 7 s on 4 vCPUs (Intel Xeon).", "Together these used 2.9 vCPU-hours."]}}